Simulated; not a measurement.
{"formula": "LaMnCoC2", "space_group": "I-4m2", "property": "plasma frequency and Fermi velocity", "method": {"name": "r²SCAN", "program": "The DFT code and BoltzTraP2 26.3.1", "known_error": "In our tests on 28 metals, its plasma frequencies missed the measured ones by 13% in the median and were mostly too high, most of all in the magnets Fe and FeSn, at 1.7 and 2.6 times the measured."}, "notes": ["BoltzTraP2 interpolated the bands from 385 irreducible k-points. The sums over the Fermi surface are at 300 K, without spin–orbit coupling. The plasma frequency is Drude's, unscreened. All electrons are taken to have one mean free path λ, which isn't calculated. Correlations that make electrons heavier are left out.", "These are the figures of the magnetic order that is given, and can change much with that order.", "The remaining notes are on the crystal's structure and ground state.", "r²SCAN puts the magnetic metals Cr, Fe and Co too low in energy beside many of their compounds, so one that has been made can seem unstable, most of all where that element is among its competing phases.", "r²SCAN can give a metal moments that are too large, or that the real one lacks, and can choose the wrong order."], "caution": "The crystal's structure or ground state is in some doubt; see the notes after the results.", "values": {"plasma_frequency_eV": 2.28, "rms_fermi_velocity_1e5_m_per_s": 2.71, "resistivity_times_mean_free_path_1e-16_ohm_m2": 29.1, "lowest_plasma_frequency_eV": 1.5, "highest_plasma_frequency_eV": 2.58, "resistivity_times_mean_free_path_along_best_axis_1e-16_ohm_m2": 24.7, "resistivity_times_mean_free_path_along_worst_axis_1e-16_ohm_m2": 45.1}, "structure": {"cell": {"a": 3.419, "c": 10.74}, "sites": [["La", "2a", 0, 0, 0], ["Mn", "2c", 0, 0.5, 0.25], ["Co", "2d", 0, 0.5, 0.75], ["C", "4e", 0, 0, 0.3406]], "relaxed_in": "r²SCAN", "starting_structure": "a guess, made by putting other elements into a known structure and scaling its cell"}, "ground_state": {"method": "r²SCAN", "program": "dft", "energy_above_hull_meV_per_atom": 127, "magnetic_order": "antiferromagnetic"}, "notes_on_the_results": {"notes": ["The plasma frequency is 2.58 eV in the ab plane and 1.50 along c, with a root mean square of 2.28. On their own k-mesh, these sums have 0.34 states per eV and atom at the Fermi level.", "The resistivity times λ is 24.7 × 10⁻¹⁶ Ω m² in the ab plane and 45.1 along c, with a harmonic mean of 29.1.", "The remaining notes are on the crystal's structure and ground state.", "The crystal's relaxation moved far from the starting structure."]}, "run_times": {"this_property": ["r²SCAN single point with band energies, 5 runs (10 atoms, 800 k-points, spin-polarised): from 16 s (bands at 72 k-points) to 47 s (bands at 385 k-points) on 16 vCPUs (AMD EPYC), summing to 2.6 min.", "BoltzTraP2, band interpolation and Boltzmann transport, 3 runs (10 atoms): from 5 s (14 bands, 385 irreducible k-points) to 7 s (14 bands, 164 irreducible k-points) on 4 vCPUs (AMD EPYC), summing to 18 s.", "Together these used 44 vCPU-minutes."]}}